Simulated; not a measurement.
{"formula": "AmS2I2", "space_group": "P-1", "property": "effective masses", "method": {"name": "r²SCAN+rVV10 without spin–orbit coupling or phonons, as the bare bands' conductivity masses, averaged over each edge's carriers at 300 K", "program": "The DFT code and BoltzTraP2 26.3.1", "known_error": "Our tests don't cover masses that fail their checks, or that are from a gap under 0.1 eV."}, "notes": ["Carrier masses, by BoltzTraP2 on the DFT code's bands in r²SCAN+rVV10 without spin–orbit coupling, whose gap is 0.06 eV. They are averaged over the carriers in all of a band edge's valleys at 300 K, with one relaxation time. The figures in these notes are only a guide, and aren't given as values.", "Values are capped at 50 mₑ. A heavier mass is only rough, and the interpolation's noise can make it far too light.", "In reality an actinide's 5f bands are much changed by spin–orbit coupling and by correlation, which are left out, so the figures for any edge that is made of them are only a rough guide.", "The remaining notes are on the crystal's structure and ground state.", "Nearly all the compounds of Am from which the hull is built are copies of like elements' compounds, so a missing competing phase is likelier than usual.", "A partly filled 5f shell has several states in r²SCAN, and a calculation can end in one that is up to 0.1 eV per atom above the lowest, with another gap and another ranking of the magnetic orders. In our tests against measurement, r²SCAN bound trivalent americium too weakly, by about 0.8 eV for each Am atom, and tetravalent by 0.4. So it can make americium divalent where it really isn't.", "The ground state's moments on americium are the spins alone, without the orbital moments that spin–orbit coupling brings. In trivalent americium, the usual kind, the orbital moment cancels the spin, so americium may really have no moment.", "r²SCAN puts the filled 5f levels of americium too high and the empty ones too low, so the real gap may be much wider than r²SCAN's, as it was by 1.5 to 2 eV in our tests of three dioxides.", "r²SCAN+rVV10 can choose the wrong magnetic order, or give one to a crystal that really has none."], "caution": "Some of these results are doubtful; see the notes after them.", "values": {"electron_mass_mₑ": null, "hole_mass_mₑ": null}, "structure": {"cell": {"a": 7.436, "b": 7.509, "c": 8.055, "alpha": 65.72, "beta": 61.51, "gamma": 60.56}, "sites": [["Am", "2i", 0.1482, 0.146, 0.004], ["S", "2i", 0.1555, 0.043, 0.6985], ["S", "2i", 0.3001, 0.7848, 0.8727], ["I", "2i", 0.0525, 0.4265, 0.2586], ["I", "2i", 0.4059, 0.7852, 0.2707]], "relaxed_in": "r²SCAN+rVV10", "starting_structure": "a guess, made by putting other elements into another crystal's structure, with its cell estimated from like compounds, by learned potentials and a fit to DFT's volumes"}, "ground_state": {"method": "r²SCAN+rVV10", "program": "dft", "energy_above_hull_meV_per_atom": 56, "magnetic_order": "antiferromagnetic", "kind_of_order_is_decided_in_this_method": false}, "notes_on_the_results": {"notes": ["Electrons: 0.94 mₑ at 8° from [1−10], 1.72 at 8° from [110] and 79 normal to the ab plane, with a harmonic mean of 1.81. Within the layers the mass runs from 0.94 mₑ at 8° from [1−10] to 1.72 at 8° from [110], with a harmonic mean of 1.21. Their density-of-states mass, with all bands and valleys, is 3.23 mₑ. At the edge's own wavevector, the next band of its spin lies 0.21 eV higher. Among the states within 0.1 eV of the edge, that vertical distance falls to about 0.16 eV.", "Holes: 1.12 mₑ at 21° from the normal to the bc plane, 1.51 at 2° from b and 28.7 normal to the ab plane, with a harmonic mean of 1.89. Within the layers the mass runs from 1.12 mₑ at 20° from the normal to the bc plane to 1.51 at 2° from b, with a harmonic mean of 1.29. Their density-of-states mass, with all bands and valleys, is 2.26 mₑ. At the edge's own wavevector, the next band of its spin lies 0.04 eV lower. Among the states within 0.1 eV of the edge, that vertical distance falls to zero.", "The magnetic cell is twice as large as the crystal's primitive cell. That folds the bands, so the next band can be the same one, brought from another wavevector.", "With a gap under 0.1 eV the masses are unsure, since a slight error in the levels could close it, or change a light mass greatly.", "The remaining notes are on the crystal's structure and ground state.", "The magnetic order is undecided, since the lowest states are too close to rank with confidence."]}, "run_times": {"this_property": ["r²SCAN+rVV10 single point with band energies, 6 runs (20 atoms, 147 k-points, spin-polarised): from 2.2 min (bands at 52 k-points) to 4.9 min (bands at 320 k-points) on 16 vCPUs, summing to 24 min.", "BoltzTraP2, band interpolation and Boltzmann transport (20 atoms, 16 bands, 570 irreducible k-points): 6 s on 4 vCPUs (AMD EPYC).", "Together these used 6.4 vCPU-hours."]}}